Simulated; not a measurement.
{"formula": "YMg3Ni2", "space_group": "C2/m", "property": "plasma frequency and Fermi velocity", "method": {"name": "r²SCAN", "program": "The DFT code and BoltzTraP2 26.3.1", "known_error": "In our tests on 28 metals, its plasma frequencies missed the measured ones by 13% in the median and were mostly too high, most of all in the magnets Fe and FeSn, at 1.7 and 2.6 times the measured."}, "notes": ["BoltzTraP2 interpolated the bands from 5201 irreducible k-points. The sums over the Fermi surface are at 300 K, without spin–orbit coupling. The plasma frequency is Drude's, unscreened. All electrons are taken to have one mean free path λ, which isn't calculated. Correlations that make electrons heavier are left out."], "structure": {"cell": {"a": 14.724, "b": 3.766, "c": 10.355, "beta": 123.12}, "sites": [["Y", "4i", 0.15, 0, 0.2281], ["Mg", "4i", 0.1501, 0, 0.7383], ["Mg", "4i", 0.4157, 0, 0.5498], ["Mg", "4i", 0.4189, 0, 0.08], ["Ni", "4i", 0.2293, 0, 0.043], ["Ni", "4i", 0.2332, 0, 0.5516]], "relaxed_in": "r²SCAN", "starting_structure": "a calculated one from the Alexandria database"}, "values": {"plasma_frequency_eV": 3.32, "rms_fermi_velocity_1e5_m_per_s": 4.03, "resistivity_times_mean_free_path_1e-16_ohm_m2": 19.2, "lowest_plasma_frequency_eV": 2.96, "highest_plasma_frequency_eV": 3.59, "resistivity_times_mean_free_path_along_best_axis_1e-16_ohm_m2": 16.8, "resistivity_times_mean_free_path_along_worst_axis_1e-16_ohm_m2": 23.2}, "ground_state": {"method": "r²SCAN", "program": "dft", "energy_above_hull_meV_per_atom": 76, "magnetic_order": "none"}, "notes_on_the_results": {"notes": ["The plasma frequency is 3.59 eV along b, 3.38 normal to the bc plane and 2.96 along c, with a root mean square of 3.32. On their own k-mesh, these sums have 0.52 states per eV and atom at the Fermi level.", "The resistivity times λ is 16.8 × 10⁻¹⁶ Ω m² along b, 18.7 at 8° from the normal to the bc plane and 23.2 at 8° from c, with a harmonic mean of 19.2."]}, "run_times": {"this_property": ["r²SCAN single point with band energies, 13 runs (12 atoms, 225 k-points): from 11 s (bands at 104 k-points) to 46 s (bands at 1,301 k-points) on 16 vCPUs (AMD EPYC), summing to 5.4 min.", "BoltzTraP2, band interpolation and Boltzmann transport, 4 runs (12 atoms, 6 bands): from 2 s (104 irreducible k-points) to 14 s (1,829 irreducible k-points) on 4 vCPUs (AMD EPYC), summing to 23 s.", "BoltzTraP2, band interpolation and Boltzmann transport (12 atoms, 6 bands, 5,201 irreducible k-points): 64 s on 32 vCPUs (Intel Xeon).", "Together these used 2.0 vCPU-hours."]}}